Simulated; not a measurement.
{"formula": "BaAg9In2", "space_group": "R-3m", "property": "Bader charges", "method": {"name": "r²SCAN, with Bader's analysis of the density", "program": "our DFT code", "known_error": "In our tests on over 100 crystals, our DFT code's and VASP's mean charges of an element differed by 0.01 e in the median, and by about 0.3 e at most, in perchlorates, where our DFT code's match a calculation with all the electrons."}, "notes": ["Sites are numbered by element in the order of the structure's list, and are given only where an element's atoms differ by 0.05 e or more.", "A Bader charge is not an oxidation state: in a salt it's usually smaller, and in an alloy it also counts how the atoms share the space.", "Our own script averages the atoms' charges, and gives any maximum of the density on a bond between two like atoms of a non-metal or metalloid to those atoms.", "Electrons between the atoms, as in an electride, count as an atom's unless the density has a maximum there."], "values": {"mean_charges_e": {"Ba": 1.29, "Ag": -0.2, "In": 0.23}, "charges_of_unlike_sites_e": {"Ag1": -0.14, "Ag2": -0.25, "Ag3": -0.19}, "mean_basin_volumes_Å3": {"Ba": 25.3, "Ag": 19.9, "In": 24.4}}, "structure": {"cell": {"a": 5.695, "c": 27.026}, "sites": [["Ba", "3a", 0, 0, 0], ["Ag", "3b", 0, 0, 0.5], ["Ag", "6c", 0, 0, 0.3342], ["Ag", "18h", 0.1636, 0.8364, 0.2467], ["In", "6c", 0, 0, 0.1442]], "relaxed_in": "r²SCAN", "starting_structure": "a calculated one from the Alexandria database"}, "ground_state": {"method": "r²SCAN", "program": "our DFT code", "energy_above_hull_meV_per_atom": 78, "magnetic_order": "none"}, "run_times": {"this_property": ["Our DFT code, r²SCAN single point with Bader charges (12 atoms, 392 k-points): 33 s on 4 vCPUs (AMD EPYC)."]}}